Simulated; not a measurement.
{"formula": "Sr2AgBi", "space_group": "P4/mmm", "property": "orbital make-up of the electronic states", "method": {"name": "r²SCAN+rVV10, with Löwdin's projections of the states", "program": "our DFT code", "known_error": "In our tests on 61 crystals, our DFT code and VASP agreed within 0.05 eV on a centre and 1 point on a share nine times in ten, but another choice of orbitals often changes a share by 10 to 60% of itself, and typically moves a centre by 0.1 eV, or by 0.3 for an early metal's d and 0.7 for a metal's p."}, "notes": ["Our DFT code projects the states on free atoms' orbitals, made orthogonal by Löwdin's method, and our own script averages over energy, so counts and shares are approximate.", "A shell's centre is the mean energy of the middle 80% of its filled states, over all its element's atoms, and its marks are the means around their 10% and 90% points. Its count includes its share of the bonds, so a formally empty shell has one too.", "Energies are from the Fermi level, and states are counted down to −12 eV, or −17 for Bi 6s and Bi 6p. A shell may have gaps between its marks, so its centre is a mean and needn't be a level. Weight in a distant band can pull a mark far out, and the centre too.", "Densities of states are of both spins, and are converged to about 5%, except beside narrow peaks and in dips. Those at the Fermi level are averaged over about 0.1 eV, so beside a steep edge they take in its tail.", "The rest of the states lies in shells that aren't named, such as most elements' outer s, or in no orbital, as between the atoms. Most metals' empty p shells aren't projected on, so their neighbours' counts and shares take in part of that weight.", "The empty d shell of Sr is projected on for the shares, and not for the counts.", "The d shell of Sr is wide enough to take in part of the neighbours' states, so its weight at the Fermi level can be too high.", "These states are calculated without spin–orbit coupling, which would split Bi 6p."], "structure": {"cell": {"a": 5.518, "c": 4.166}, "sites": [["Sr", "2e", 0, 0.5, 0.5], ["Ag", "1a", 0, 0, 0], ["Bi", "1c", 0.5, 0.5, 0]], "relaxed_in": "r²SCAN+rVV10", "starting_structure": "a calculated one from the Alexandria database"}, "values": {"filled_shells": {"Ag 4d": {"electrons_per_atom": 9.9, "centre_eV": -4.62, "lower_mark_eV": -4.7, "upper_mark_eV": -4.5}, "Bi 6s": {"electrons_per_atom": 1.9, "centre_eV": -10.5, "lower_mark_eV": -10.8, "upper_mark_eV": -9.1}, "Bi 6p": {"electrons_per_atom": 4.7, "centre_eV": -1.86, "lower_mark_eV": -3.4, "upper_mark_eV": -0.6}}, "states_at_the_fermi_level_per_eV_per_atom": 0.3, "mean_states_per_eV_per_atom_in_ranges_from_the_fermi_level": {"−1.5 to 0 eV": 0.47, "−0.3 to 0 eV": 0.28, "0 to 0.3 eV": 0.28, "0 to 1.5 eV": 0.36}, "shares_at_the_fermi_level_percent": {"Bi 6p": 40, "Sr 4d": 35, "Bi 6s": 1, "Ag 4d": 1, "the rest": 23}, "states_at_the_fermi_level_per_eV_per_atom_of_its_element": {"Sr 4d": 0.21, "Ag 4d": 0.009, "Bi 6s": 0.015, "Bi 6p": 0.48}}, "ground_state": {"method": "r²SCAN+rVV10", "program": "our DFT code", "energy_above_hull_meV_per_atom": 137, "magnetic_order": "none"}, "notes_on_the_results": {"notes": ["Within 1.5 eV of the Fermi level the density of states, per eV and atom and averaged over about 0.1 eV, is highest (0.68) at the lower end of that range. Within 1.5 eV of the Fermi level it is lowest (0.26) at +0.30 eV.", "The remaining notes are on the crystal's structure and ground state.", "Another structure of this formula, one built by analogy with a form of Sr₂AuBi, in space group Fm-3m, lies 59 meV per atom below the crystal."]}, "run_times": {"this_property": ["Our DFT code, r²SCAN+rVV10 single point with density of states, 2 runs (4 atoms, 441 k-points, 2,304-point k-mesh for the density of states): 44 s each on 4 vCPUs (Intel Xeon).", "Of these, the runs added for the analysis of the shells (methods run: r²SCAN+rVV10) used 2.9 vCPU-minutes.", "Of these, the runs added for the analysis of the Fermi level (methods run: r²SCAN+rVV10) used 2.9 vCPU-minutes.", "A calculation may also rest on runs that weren't added for it."]}}